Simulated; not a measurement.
{"formula": "Y2Ge2O7", "space_group": "Fd-3m", "property": "core-level shift in X-ray photoemission", "of": {"line": "O 1s", "reference": "IrO₂, in space group 136"}, "method": {"name": "r²SCAN without spin–orbit coupling, with a core electron taken out of one atom in a supercell of 88 atoms, and the valence electrons relaxed (ΔSCF). Our own script subtracts the reference crystal's result", "program": "VASP 6.6.1, with our DFT code and pydefect 0.10.1 for a charged supercell's images", "known_error": "In our tests on 16 lines of oxides with a gap, 11 shifts were 0.4 to 1.5 eV above the measured ones, by 1.1 on average, and the others, which were Ti's and those of the narrow-gap Bi₂O₂Se, were up to 0.8 below them."}, "notes": ["The hole leaves the supercell charged. The screening part includes a correction of +0.51 eV for its periodic images, with the electrons' permittivity of 4.1 that our DFT code gives in r²SCAN.", "Counted from the valence band's top, as the known error's measurements of such crystals are too, a shift tells as much of that top as of the atom's charge. Counted from the Fermi level, as most spectra are, the line would lie higher by up to that top's real distance from the conduction band. The top is r²SCAN's, whose error differs between kinds of state, so a small shift between two crystals with unlike tops may be the functional's.", "The sites of O are numbered as the structure lists them, and a value without a site is the mean over its atoms.", "A positive shift is a higher binding energy than the reference's. The initial-state part is from the level's depth in the ground state, and the screening part is positive where the hole is screened less well than in the reference. Satellites, vibrations and surfaces are left out.", "The level's depth is from the crystal's own cell, and the screening part from two runs of the supercell with the same settings, with the hole and without. There the hole's atom is a species of its own, and the others may have softer PAW files.", "The reference was calculated at its measured structure.", "The remaining notes are on the crystal's structure and ground state.", "The gap in r²SCAN is typically 20 to 30% too narrow, by our tests."], "values": {"binding_energy_from_the_valence_band_top_eV": 528.23, "binding_energy_shift_eV": -1.77, "initial_state_part_eV": -3.53, "screening_part_eV": 1.76, "binding_energy_from_the_valence_band_top_by_site_eV": {"O1": 528.4, "O2": 528.21}, "binding_energy_shift_by_site_eV": {"O1": -1.6, "O2": -1.79}, "initial_state_part_by_site_eV": {"O1": -3.53, "O2": -3.53}, "screening_part_by_site_eV": {"O1": 1.93, "O2": 1.73}, "counted_from": "the valence band's top", "reference_counted_from": "the Fermi level"}, "structure": {"origin_choice": 2, "cell": {"a": 9.915}, "sites": [["Y", "16c", 0, 0, 0], ["Ge", "16d", 0.5, 0.5, 0.5], ["O", "8a", 0.125, 0.125, 0.125], ["O", "48f", 0.4236, 0.125, 0.125]], "relaxed_in": "r²SCAN", "starting_structure": "a calculated one from the Materials Project"}, "ground_state": {"method": "r²SCAN", "program": "our DFT code", "energy_above_hull_meV_per_atom": 0, "magnetic_order": "none"}, "run_times": {"this_property": ["Our DFT code, r²SCAN DFPT permittivity and Born charges with their ground state (22 atoms, 4×4×4 k-mesh, further k-points of its own for the field's response): 13 s on 16 vCPUs (AMD EPYC).", "pydefect, image-charge correction: 2 s on 4 vCPUs (AMD EPYC).", "Its runs, timed or not, include those on its reference."]}}